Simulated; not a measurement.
{"formula": "BeAl2O4", "space_group": "Pnma", "property": "effective masses", "method": {"name": "r²SCAN without spin–orbit coupling or phonons, as the bare bands' conductivity masses, averaged over each edge's carriers at 300 K", "program": "Our DFT code and BoltzTraP2 26.3.1", "known_error": "In our tests against HSE06 with spin–orbit coupling, r²SCAN's mean masses were 8% off for the electrons of 12 semiconductors and 13% off for the holes of nine, which were mostly too light."}, "notes": ["A carrier's mass is the harmonic mean over directions.", "The distance to the next band is the least at one k-point, among the states within 0.1 eV of the edge.", "The remaining notes are on the crystal's structure and ground state.", "The gap in r²SCAN is typically 20 to 30% too narrow, by our tests."], "structure": {"cell": {"a": 9.403, "b": 5.473, "c": 4.422}, "sites": [["Be", "4c", 0.0925, 0.25, 0.4328], ["Al", "4a", 0, 0, 0], ["Al", "4c", 0.2726, 0.25, 0.9948], ["O", "4c", 0.0903, 0.25, 0.7868], ["O", "4c", 0.4333, 0.25, 0.2411], ["O", "8d", 0.1632, 0.0157, 0.2568]], "relaxed_in": "r²SCAN", "starting_structure": "a measured one from the Crystallography Open Database"}, "values": {"electron_mass_mₑ": 0.44, "electron_masses_by_direction_mₑ": {"along b": 0.42, "along a": 0.44, "along c": 0.47}, "electron_density_of_states_mass_mₑ": 0.44, "effective_density_of_conduction_states_at_300_K_per_cm3": 7.2e+18, "conduction_bottom_at": "Γ", "distance_to_the_next_conduction_band_eV": 1.7, "hole_mass_mₑ": 1.8, "hole_masses_by_direction_mₑ": {"along a": 0.86, "along b": 3.6, "along c": 4.2}, "hole_density_of_states_mass_mₑ": 2.5, "effective_density_of_valence_states_at_300_K_per_cm3": 9.9e+19, "valence_top_at": "Γ", "distance_to_the_next_valence_band_eV": 0.1}, "ground_state": {"method": "r²SCAN", "program": "our DFT code", "energy_above_hull_meV_per_atom": 0, "magnetic_order": "none"}, "notes_on_the_results": {"notes": ["The remaining notes are on the crystal's structure and ground state.", "An estimate puts this formula's other structure higher. It rests on a stored DFT result in ABINIT's r²SCAN, shifted by a fit to the scale of our DFT code's r²SCAN. Only the shift depends on a structure that a learned potential relaxed."]}, "run_times": {"this_property": ["Our DFT code, r²SCAN single point with band energies, 5 runs (28 atoms, 48 k-points): from 8 s (bands at 56 k-points) to 15 s (bands at 250 k-points) on 16 vCPUs (AMD EPYC), summing to 59 s.", "Our DFT code, r²SCAN single point with band energies (28 atoms, 48 k-points, bands at 25 k-points): 12 s on 4 vCPUs (AMD EPYC).", "BoltzTraP2, band interpolation and Boltzmann transport (28 atoms, 7 bands, 519 irreducible k-points): 18 s on 4 vCPUs (Intel Xeon).", "Together these used 18 vCPU-minutes."]}}